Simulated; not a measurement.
{"formula": "Y4Zr2Sn3N3", "space_group": "C2/c", "property": "relaxed structure and formation energy", "method": {"name": "r²SCAN", "program": "dft", "known_error": "On compounds other than oxides and halides in our tests, it missed measured formation enthalpies by 0.06 eV per atom and volumes by 1.6% on average. Its competing phases and elements may have used any of our builds. Put on one zero, their energies agreed within 0.13 meV per atom in nine of ten, but about one magnetic run in fifty ended in another state."}, "notes": ["A learned potential took the relaxation's first steps, and DFT finished it. No distortion of lower symmetry was looked for, except any that an order of spins or orbitals brings, so the crystal may be unstable against one.", "The values with spin–orbit coupling rest on a further run, with no atom moved. All the others leave it out.", "The hull is built from a list of measured and predicted phases of these elements, in the same method. Most of those were relaxed by a learned potential and then loosely by DFT, which in a few left the potential's cell as it was.", "In our tests the cohesive energies of 22 transition metals missed by 0.4 eV per atom on average, and a compound carries its elements' errors in proportion.", "The states at the Fermi level are averaged over about 0.1 eV.", "A label such as Y1 counts that element's sites, in the structure's order.", "Our list of phases has no other structure of this formula, so none was compared."], "values": {"formation_energy_eV_per_atom": -1.286, "energy_above_hull_meV_per_atom": 124, "cohesive_energy_eV_per_atom": 5.62, "band_gap_eV": 0.0, "states_at_fermi_level_per_eV_per_atom": 0.3, "unenhanced_sommerfeld_coefficient_mJ_per_K2_per_mol_of_atoms": 0.71, "density_g_per_cm3": 6.63, "volume_Å3_per_atom": 19.54, "magnetic_order": "none", "formation_energy_with_spin_orbit_eV_per_atom": -1.286, "band_gap_with_spin_orbit_eV": 0.0, "states_at_fermi_level_with_spin_orbit_per_eV_per_atom": 0.3, "dimensions_of_bonding": 3, "is_polar": false, "nearest_neighbours_Å": {"Zr–N": 2.27, "Y–N": 2.42, "Sn–Sn": 3.09}, "neighbours": {"Y1 and Y2": "3 N at 2.42 to 2.44 Å, 3 Sn at 3.19 to 3.21 Å, 4 Zr at 3.20 to 3.54 Å and 5 Y at 3.31 to 3.54 Å", "Zr": "3 N (1 at 2.27, 1 at 2.28 and 1 at 2.30 Å), 1 Zr at 3.09 Å, 3 Sn (2 at 3.11 and 1 at 3.13 Å) and 8 Y at 3.20 to 3.54 Å", "Sn1 and Sn2": "2 Sn at 3.09 Å, 2 Zr at 3.11 to 3.13 Å and 4 Y at 3.19 to 3.21 Å", "N1": "2 Zr at 2.30 Å and 4 Y (2 at 2.42 and 2 at 2.43 Å) [NZr₂Y₄ octahedron, angles 85 to 95°]", "N2": "2 Zr at 2.27 and 2.28 Å and 4 Y (1 at 2.42, 1 at 2.43 and 2 at 2.44 Å) [NZr₂Y₄ octahedron, angles 85 to 98°]"}, "lowest_mixture_of_other_formulas": [{"formula": "YSn", "space_group": "Cmcm", "share_of_atoms": 0.5, "formation_energy_eV_per_atom": -0.853, "structure_is_by_analogy": true}, {"formula": "YZrN2", "space_group": "R-3m", "share_of_atoms": 0.333, "formation_energy_eV_per_atom": -1.974, "structure_is_from": "Alexandria"}, {"formula": "ZrN", "space_group": "P6_3/mmc", "share_of_atoms": 0.167, "formation_energy_eV_per_atom": -1.953, "structure_is_from": "our own calculations"}], "energy_above_that_mixture_meV_per_atom": 124}, "structure": {"cell": {"a": 10.447, "b": 6.047, "c": 15.259, "beta": 103.33}, "sites": [["Y", "8f", 0.1137, 0.0785, 0.0893], ["Y", "8f", 0.2175, 0.0861, 0.4107], ["Zr", "8f", 0.0592, 0.415, 0.9225], ["Sn", "4e", 0, 0.8776, 0.25], ["Sn", "8f", 0.1476, 0.436, 0.2487], ["N", "4c", 0.25, 0.25, 0], ["N", "8f", 0.0797, 0.2601, 0.5]], "relaxed_in": "r²SCAN", "before_relaxation": {"source": "a calculated one from the Open Quantum Materials Database", "space_group": "C2/c", "cell": {"a": 10.43, "b": 6.035, "c": 15.346, "beta": 103.18}, "sites": [["Y", "8f", 0.1136, 0.0793, 0.0889], ["Y", "8f", 0.218, 0.0856, 0.4111], ["Zr", "8f", 0.0587, 0.4153, 0.9218], ["Sn", "4e", 0, 0.8845, 0.25], ["Sn", "8f", 0.1506, 0.4331, 0.2489], ["N", "4c", 0.25, 0.25, 0], ["N", "8f", 0.0801, 0.2592, 0.5]]}}, "notes_on_the_results": {"notes": ["Through its 3 N, each Y shares edges with 2 Y and 1 Zr, and corners with 5 Y (Y–N–Y 91 to 180°) and 4 Zr. Through its 3 N, Zr shares edges with 2 Y and 1 Zr, and corners with 8 Y and 1 Zr (Zr–N–Zr 180°). That count leaves out Sn.", "The formation energy is relative to hcp Y (ferromagnetic in r²SCAN, unlike the real metal; the moments lower that metal by about 40 meV per Y atom), ω-Zr (lower in r²SCAN than its usual form), grey Sn and N₂ molecules.", "The ZrN in the mixture lies 16 meV per atom below a measured form, which is in space group Fm-3m (COD 1538058).", "No lower state came from starting with parallel or opposed spins."]}, "run_times": {"relaxation_and_ground_state": ["The learned potential PET-MAD, first guess at the structure, which DFT may not use (24 atoms): 11 s on 4 vCPUs (AMD EPYC).", "r²SCAN single point, 12 runs: from 10 s (24 atoms, 72 k-points, light settings) to 58 s (48 atoms, 36 k-points, spin-polarised, light settings) on 16 vCPUs, summing to 5.8 min.", "r²SCAN relaxation (24 atoms, 100 k-points, 6 steps): 36 s on 16 vCPUs (Intel Xeon).", "r²SCAN single point with band energies (24 atoms, 96 k-points, bands at 164 k-points): 43 s on 16 vCPUs (AMD EPYC).", "r²SCAN single point with density of states (24 atoms, 42 k-points, 336-point k-mesh for the density of states): 44 s on 16 vCPUs (Intel Xeon).", "r²SCAN+SOC single point with density of states (24 atoms, 42 k-points, 336-point k-mesh for the density of states): 2.0 min on 16 vCPUs (Intel Xeon).", "Together these used 2.7 vCPU-hours."]}}